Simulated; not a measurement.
{"formula": "MgGeP2", "space_group": "I-42d", "property": "point defect", "of": {"defect": "Ge vacancy"}, "method": {"name": "r²SCAN supercell at one k-point, searched from several starting structures in PBEsol, corrected for its size, and set against HSE06's band edges", "program": "VASP 6.6.1, with our DFT code for the band edges and the permittivity, and pydefect 0.10.1 for the correction", "known_error": "This sort of defect wasn't checked systematically, but donors' levels deeper than 0.1 eV were 0.4 eV from measured ones on average, and anion vacancies' 0.6 eV; formation energies were 0.5 eV off for Schottky and Frenkel pairs, nearly all in halides, and a like calculation of neutral oxygen vacancies was 0.8 eV off."}, "notes": ["Charges from +4 to −4 were calculated, in a supercell of 48 atoms whose images lie 10.5 Å apart. There, at one mean-value k-point, away from Γ, VASP relaxed 52 defect structures with PBEsol, and then, with r²SCAN, the best at each charge that the defect held. A relaxation stops, often at its first step in the second functional, once it is predicted to gain under 4 meV more in the first or 8 meV in the second, and that gain is counted. One that runs out of steps may have up to 50 meV left. The size correction (after Kumagai and Oba) uses a static permittivity of 10.4 to 11.0 by axis.", "The remaining notes are on the crystal's structure and ground state.", "The gap in r²SCAN is typically 20 to 30% too narrow, by our tests."], "caution": "Some of these results are doubtful; see the notes after them.", "values": {"host_band_gap_eV": 2.11, "stable_charges": [2, 1, 0, -2], "further_charges_may_be_stable": true, "transition_levels": [{"charges": "+2/+1", "above_valence_band_eV": 0.47, "below_conduction_band_eV": 1.64}, {"charges": "+1/0", "above_valence_band_eV": 0.6, "below_conduction_band_eV": 1.5}, {"charges": "0/-2", "above_valence_band_eV": 1.87, "below_conduction_band_eV": 0.24}], "formation_energy_with_fermi_level_at_valence_band_top_eV": {"+3": 1.51, "+2": 1.03, "+1": 1.5, "0": 2.11, "-1": 4.14, "-2": 5.85, "-3": 8.52, "-4": 10.67}, "formation_energy_with_fermi_level_in_mid_gap_eV": 2.11, "growth_for_these_energies": {"favours_the_defect": "most", "chemical_potentials_from_elements_at_0_K_eV": {"Ge": 0.0}, "in_equilibrium_with": ["elemental Ge"]}, "unpaired_electrons": {"+2": 0, "+1": 1, "0": 0, "-2": 0}, "capture_of_a_carrier": {"charge_before": 1, "captures": "electron", "zero_phonon_line_eV": 1.5, "relaxation_energy_eV": 0.51, "mean_phonon_energy_meV": 23, "huang_rhys_factor": 21.9, "classical_barrier_to_nonradiative_capture_eV": 0.48, "emission_peak_if_radiative_eV": 0.99, "emission_width_at_300_K_eV": 0.4}}, "structure": {"cell": {"a": 5.765, "c": 10.616}, "sites": [["Mg", "4a", 0, 0, 0], ["Ge", "4b", 0, 0, 0.5], ["P", "8d", 0.2804, 0.25, 0.125]], "relaxed_in": "r²SCAN", "starting_structure": "a calculated one from the Materials Project"}, "ground_state": {"method": "r²SCAN", "program": "our DFT code", "energy_above_hull_meV_per_atom": 4, "magnetic_order": "none"}, "notes_on_the_results": {"notes": ["Aligned by the mean electrostatic potential, HSE06's valence-band top lies 0.28 eV below r²SCAN's, and its conduction-band bottom 0.09 eV above r²SCAN's, whose gap is 1.74 eV with the supercell's settings. Unless it is said below, a deep level stays put while those edges move, so its depth changes by that edge's shift.", "The level (0/−2) takes more than one electron at once (negative U), and there the charge −1 lies 0.16 eV higher.", "At a charge of −2, one P atom nearby moves 1.8 Å towards the site, and then has 2 P at 2.20 to 2.23 Å and 1 Mg at 2.64 Å. At a charge of 0, one P atom nearby moves 2.3 Å, into the empty site, and then has 3 P at 2.21 to 2.25 Å. At a charge of +1, with one unpaired electron and 42% of the atoms' spin on one Ge, one P atom nearby moves 2.3 Å, into the empty site, and then has 3 P at 2.21 to 2.24 Å. At a charge of +2, one P atom nearby moves 2.3 Å, into the empty site, and then has 3 P at 2.21 to 2.24 Å.", "At a charge of −4 it or the atoms near it can rearrange, but the best such structure that was found misses being stable by 0.60 eV where it comes nearest: its 4 nearest P (at first 2.33 Å away) move about 0.15 Å inwards.", "These energies put the crystal 4 meV per atom above its competing phases of other formulas, which is within the functional's error, so it is taken as level with them, which narrows the chemical potentials' range or fixes them.", "At a charge of +1 the defect can capture an electron from the conduction-band bottom, which frees 1.50 eV. The atoms then move, by 3.8 amu^½ Å in mass-weighted distance, and give 0.51 eV to phonons, so the emission peaks at 0.99 eV. Of that relaxation, 0.04 eV is the correction for the cell's size, mostly for the ions' polarisation beyond it. The motion and its forces are only those within the cell. By the forces that set off that motion, the phonons' mean energy is 23 meV, and so the Huang–Rhys factor is 22. That makes the band 0.26 eV wide at half its height in the cold, and 0.40 eV at 300 K. The two states' parabolas cross 0.48 eV up, which is the classical barrier to capture without light. Any error in HSE06's gap passes into these energies. Stiff modes rule the phonons' mean energy, so the Huang–Rhys factor is a lower bound. In our tests in GaN, this method's emission peaks were 0.15 to 0.9 eV too low.", "At a charge of −2 or above, the vacancy's holes can bond the anions around it in many ways. So further starting structures brought those anions together, or moved one towards the empty site. The most promising new structures, if any, were also relaxed in r²SCAN, and count where it finds them clearly lower. A still lower one isn't ruled out. That near the conduction-band bottom, and at so high a charge, (0/−2) may not lie in the gap at all, given the error of the correction for the cell's size. Not every starting structure settled in the search for a distortion that traps a hole at a charge of −2, so a lower state at a charge of −1 may have been missed.", "With the Fermi level at the conduction-band bottom, Mg on Ge's site and a distant vacancy of Mg together cost 1.7 eV less, so there this vacancy may turn into such a pair.", "With the Fermi level at the valence-band top, the formation energy is 2.27 eV at a charge of +4. By these runs that charge is never stable, and in a larger cell the defect may not keep it.", "At a charge of −3, where it isn't stable, the last carriers may be the band's own, which only so small a cell holds near the defect. The size correction reaches 3.4 eV, so the energy at a charge of −3 and −4 is less sure. The charge +1 is stable by only 0.07 eV, which is within this method's error, so it may not be stable at all. At a charge of 0, +1 and +2 it has in effect become P on Ge's site beside a vacancy of P. No barrier to that change was calculated, so a plain vacancy may persist, with other levels. Only the nearest neighbours are listed, so longer bonds may be left out."]}, "run_times": {"this_property": ["Our DFT code, r²SCAN single point (8 atoms, 75 k-points): 6 s on 4 vCPUs (AMD EPYC).", "Our DFT code, HSE06 single point with band energies (8 atoms, 75 k-points, bands at 2 k-points): 31 s on 16 vCPUs (AMD EPYC).", "Our DFT code, r²SCAN single point with band energies (8 atoms, 5×5×5 k-mesh, bands at 4 k-points): 6 s on 4 vCPUs (AMD EPYC).", "Our DFT code, r²SCAN DFPT Γ-point phonons, permittivity and Born charges with their ground state (8 atoms, 5×5×5 k-mesh, further k-points of its own for the field's response): 55 s on 4 vCPUs (AMD EPYC 9R45).", "pydefect, finite-size charge corrections, 55 runs: 1 to 3 s each on 4 vCPUs (AMD EPYC), summing to 1.9 min.", "Its runs, timed or not, include those on the perfect crystal, and any on an element, but not those behind its hull of competing phases."]}}